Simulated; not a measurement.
{"formula": "Ca2ScRhO6", "space_group": "P2_1/c", "property": "plasma frequency and Fermi velocity", "method": {"name": "r²SCAN", "program": "The DFT code and BoltzTraP2 26.3.1", "known_error": "In our tests on 28 metals, its plasma frequencies missed the measured ones by 13% in the median and were mostly too high, most of all in the magnets Fe and FeSn, at 1.7 and 2.6 times the measured."}, "notes": ["BoltzTraP2 interpolated the bands from 248 irreducible k-points. The sums over the Fermi surface are at 300 K, without spin–orbit coupling. The plasma frequency is Drude's, unscreened. All electrons are taken to have one mean free path λ, which isn't calculated. Correlations that make electrons heavier are left out.", "These are the figures of the magnetic order that is given, and can change much with that order.", "The remaining notes are on the crystal's structure and ground state.", "Without a U, r²SCAN can turn an insulating oxide or halide with moments into a metal.", "r²SCAN can give a metal moments that are too large, or that the real one lacks, and can choose the wrong order."], "caution": "The crystal's structure or ground state is in some doubt; see the notes after the results.", "values": {"plasma_frequency_eV": 1.65, "rms_fermi_velocity_1e5_m_per_s": 1.8, "resistivity_times_mean_free_path_1e-16_ohm_m2": 36.1, "lowest_plasma_frequency_eV": 1.54, "highest_plasma_frequency_eV": 1.72, "resistivity_times_mean_free_path_along_best_axis_1e-16_ohm_m2": 32.6, "resistivity_times_mean_free_path_along_worst_axis_1e-16_ohm_m2": 40.8, "spin_polarisation_of_current_percent": -100}, "structure": {"cell": {"a": 5.427, "b": 5.593, "c": 9.44, "beta": 124.74}, "sites": [["Ca", "4e", 0.2632, 0.0546, 0.7498], ["Sc", "2a", 0, 0, 0], ["Rh", "2d", 0.5, 0, 0.5], ["O", "4e", 0.1657, 0.0282, 0.2581], ["O", "4e", 0.2572, 0.6966, 0.0472], ["O", "4e", 0.3572, 0.2118, 0.0498]], "relaxed_in": "r²SCAN", "starting_structure": "a calculated one from the Alexandria database"}, "ground_state": {"method": "r²SCAN", "program": "dft", "energy_above_hull_meV_per_atom": 9, "magnetic_order": "ferromagnetic"}, "notes_on_the_results": {"notes": ["The plasma frequency is 1.72 eV along b, 1.67 at 6° from c and 1.54 at 6° from the normal to the bc plane, with a root mean square of 1.65.", "The resistivity times λ is 32.6 × 10⁻¹⁶ Ω m² along b, 35.9 at 16° from c and 40.8 at 16° from the normal to the bc plane, with a harmonic mean of 36.1.", "The mean plasma frequency is 0.00 eV for the majority spin and 1.65 eV for the minority spin, which add in squares. In these sums the two spins have 0.00 and 0.38 states per eV and atom. With one relaxation time, the current's spin polarisation is 100%, in favour of the minority spin.", "The remaining notes are on the crystal's structure and ground state.", "The ground state leaves out spin–orbit coupling, which is strong on Rh, and can change or remove the moments, and with them the order and any gap."]}, "run_times": {"this_property": ["r²SCAN single point with band energies, 3 runs (20 atoms, 480 k-points, spin-polarised): from 48 s (bands at 96 k-points) to 74 s (bands at 248 k-points) on 16 vCPUs (AMD EPYC), summing to 3.2 min.", "BoltzTraP2, band interpolation and Boltzmann transport, 2 runs (20 atoms, 8 bands): 4 s (96 irreducible k-points) and 4 s (248 irreducible k-points) on 4 vCPUs (AMD EPYC).", "Together these used 52 vCPU-minutes."]}}